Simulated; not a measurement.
{"formula": "GaV4S8", "space_group": "F-43m", "property": "the elastic constants, and the bulk, shear and Young's moduli", "method": {"name": "small strains, starting from the crystal as relaxed in PBE+D3", "program": "our DFT code", "run_in": "PBE+D3", "as_run": ["Our DFT code strained the relaxed crystal, in PBE+D3."], "in_general": "The cell is strained slightly along each independent direction, its atoms are relaxed, and the elastic constants are read from the stresses, in the ground state's own method and magnetic order. The moduli are Hill's means for a dense polycrystal at 0 K. They say how a perfect crystal gives at first, and nothing of when it yields or breaks. Our DFT code, VASP or ABINIT gives the forces and stresses, and our own scripts fit the constants to them. Outside our DFT code they also relax the atoms, and they correct VASP's stress for its cutoff.", "caveats": ["The ground state's runs didn't search the filling of the open d or f shell, so a state of lower energy, perhaps with a gap, may have been missed."]}, "notes": ["Our DFT code strained the relaxed crystal, in PBE+D3."], "caution": "Some of these results are doubtful; see the notes after them.", "values": {"bulk_modulus_in_GPa": null, "shear_modulus_in_GPa": null, "Young's_modulus_in_GPa": null}, "structure": {"cell": {"a": 9.533}, "sites": [["Ga", "4a", 0, 0, 0], ["V", "16e", 0.3959, 0.3959, 0.3959], ["S", "16e", 0.1372, 0.1372, 0.1372], ["S", "16e", 0.6309, 0.6309, 0.6309]], "relaxed_in": "PBE+D3", "starting_structure": "a measured one from the Crystallography Open Database"}, "notes_on_the_results": {"notes": ["Stiffness: no reliable result. A strained cell lies 1.9 meV per atom lower than it would if its stress were linear in the strain, so the stresses give no reliable elastic constants. That can happen where a strain lets an open shell's orbitals or spins settle into another state, or where the crystal is near an instability.", "A linear fit to the stresses all the same gives, in GPa, C₁₁ = 144, C₁₂ = 57.4, C₄₄ = 43.2 (atoms relaxed under strains of about 2%, averaged over magnetic domains). Hill's mean of those gives a bulk modulus of 86.1 GPa and a shear modulus of 43.2 GPa. These numbers may be far off, and don't count as results."]}, "run_times": {"this_calculation": ["Our DFT code, PBE+D3 relaxation in a fixed cell for the elastic constants, 7 runs (13 atoms, 10×10×10 k-mesh, spin-polarised): from 89 s (3 steps) to 26 min (12 steps) on 16 vCPUs, summing to 73 min.", "Our DFT code, PBE+D3 single point for the elastic constants (13 atoms, 10×10×10 k-mesh, spin-polarised): 56 s on 16 vCPUs (AMD EPYC).", "Together these used 20 vCPU-hours."]}}